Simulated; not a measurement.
{"formula": "C8H10CdK2N2", "space_group": "C2/c", "property": "band gap under pressure", "method": {"name": "r²SCAN+rVV10, from cells of slightly less and more volume with the shape and atoms relaxed, at 0 K", "program": "dft", "known_error": "In our tests of r²SCAN on nine mostly stiff crystals without moments, the gap's dE/d ln V was on average 1.0 eV from the measured one and its dE/dP 7 meV per GPa, though a soft crystal's error per GPa can be many times that."}, "notes": ["The remaining notes are on the crystal's structure and ground state.", "The gap in r²SCAN+rVV10 is typically 20 to 30% too narrow, by our tests."], "caution": "The crystal's structure or ground state is in some doubt; see the notes after the results.", "structure": {"cell": {"a": 14.864, "b": 12.372, "c": 7.214, "beta": 111.24}, "sites": [["K", "4c", 0.25, 0.25, 0], ["K", "4e", 0, 0.1158, 0.25], ["Cd", "4e", 0, 0.8198, 0.25], ["C", "8f", 0.0851, 0.2726, 0.6036], ["C", "8f", 0.1069, 0.0805, 0.9813], ["C", "8f", 0.137, 0.3076, 0.5188], ["C", "8f", 0.1671, 0.0255, 0.1066], ["N", "8f", 0.117, 0.4185, 0.0348], ["H", "8f", 0.0577, 0.387, 0.0539], ["H", "8f", 0.1002, 0.4173, 0.8848], ["H", "8f", 0.1187, 0.4982, 0.0711], ["H", "8f", 0.1819, 0.3382, 0.4436], ["H", "8f", 0.2186, 0.0229, 0.7182]], "relaxed_in": "r²SCAN+rVV10", "starting_structure": "a measured one from the Crystallography Open Database"}, "values": {"gap_slope_with_pressure_meV_per_GPa": -170, "gap_slope_with_log_volume_eV": 1.83, "least_direct_gap_slope_with_log_volume_eV": 1.6, "hydrostatic_bulk_modulus_GPa": 10.7}, "ground_state": {"method": "r²SCAN+rVV10", "program": "dft", "energy_above_hull_meV_per_atom": 421, "band_gap_eV": 5.22, "magnetic_order": "none"}, "notes_on_the_results": {"notes": ["With 2% less and more volume (steps of 0.02 in ln V), and the shape and atoms relaxed, the pressure changes by +0.23 and −0.20 GPa, which is a bulk modulus of 10.7 GPa. Each 1% of volume changes a by 0.44%, b by 0.34% and c by 0.30%, and the angles too.", "The r²SCAN+rVV10 gap changes by −37 meV when squeezed and by +37 meV when stretched, so dE/d ln V is 1.83 eV and dE/dP is −170.3 meV per GPa.", "The least direct gap changes by −33 meV when squeezed and by +32 meV when stretched, so its dE/d ln V is 1.60 eV and its dE/dP is −149.4 meV per GPa.", "The remaining notes are on the crystal's structure and ground state.", "Its volume ends 7% smaller than in the measured structure from which it began."]}, "run_times": {"this_property": ["r²SCAN+rVV10 relaxation in a fixed cell, 9 runs (46 atoms, 75 k-points): from 19 s (2 steps) to 51 s (6 steps) on 16 vCPUs (AMD EPYC), summing to 4.8 min.", "r²SCAN+rVV10 single point with band energies, 3 runs (46 atoms, 18 k-points, bands at 26 k-points): 11 to 15 s each on 16 vCPUs (AMD EPYC), summing to 38 s.", "Together these used 87 vCPU-minutes."]}}